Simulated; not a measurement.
{"material": "amorphous C₅₅Si₃₃N₁₂ at 2.682 g/cm³", "nominal_atomic_percent": {"C": 55.0, "N": 12.0, "Si": 33.0}, "how_its_cells_were_made": "Learned potentials (NEPs) cooled 6 melts of about 100 atoms (starting temperature 3900 to 4200 K) at 8.5 to 36 K/ps, at the stated density. Of several coolings of each, the amorphous one of lowest energy was annealed by the learned potential PET-MAD. The amorphous ones were 6 from NEP89. VASP, in r²SCAN+rVV10 without spin, then relaxed each glass's atoms at 0 K. Springs hindered gas molecules from forming while it was hot. The density is an input. So fast a quench leaves far more dangling bonds than a real film has, and the composition may really crystallise or unmix.", "cell": "Number 2 of 6. One cell's values scatter about the glass's.", "atoms_in_the_cell": {"C": 55, "N": 12, "Si": 33}, "structure": {"method": "A learned potential's quench, last relaxed in r²SCAN+rVV10 by our DFT code.", "cubic_cell_side_angstrom": 10.282, "positions_angstrom": {"C": [[4.97, 8.1, 6.83], [6.89, 1.36, 1.53], [1.28, 2.93, 4.75], [5.01, 3.31, 3.37], [4.87, 9.7, 9.23], [6.89, 4.4, 1.1], [8.37, 0.41, 10.02], [0.53, 4.81, 1.99], [1.81, 3.15, 6.16], [3.48, 8.12, 6.66], [1.2, 3.81, 8.43], [3.06, 4.93, 7.32], [6.97, 9.32, 5.97], [2.64, 4.39, 6.09], [5.65, 8.82, 5.84], [0.77, 1.26, 0.4], [5.36, 6.26, 3.09], [0.81, 4.35, 3.34], [7.16, 7.24, 0.1], [0.86, 3.15, 7.29], [7.97, 9.36, 0.11], [5.73, 0.3, 8.81], [9.83, 0.77, 3.24], [1.5, 10.16, 8.69], [7.24, 10.14, 4.87], [2.36, 4.66, 8.56], [6.27, 3.37, 8.65], [3.03, 4.71, 4.79], [1.15, 6.04, 1.76], [2.19, 3.92, 3.78], [7.68, 9.19, 7.18], [4.87, 1.82, 6.14], [3.53, 1.91, 8.46], [10.18, 3.89, 1.13], [2.06, 0.24, 5.67], [5.71, 5.07, 0.23], [7.5, 8.35, 9.56], [2.82, 8.26, 3.55], [7.09, 8.41, 8.17], [2.25, 7.8, 7.27], [5.45, 6.71, 8.74], [0.06, 3.73, 4.28], [9.44, 0.37, 9.07], [5.07, 9.29, 4.61], [8.06, 8.85, 1.54], [5.14, 4.2, 9.31], [8.0, 1.54, 0.6], [5.82, 7.76, 7.92], [0.52, 0.56, 9.49], [6.18, 6.32, 9.87], [7.62, 7.41, 1.41], [5.72, 5.05, 6.19], [7.46, 2.62, 4.09], [6.06, 0.01, 4.07], [0.97, 8.69, 1.57]], "N": [[9.93, 7.95, 3.71], [3.52, 7.3, 0.75], [8.21, 5.59, 3.85], [9.36, 6.85, 6.23], [10.11, 5.92, 8.74], [5.28, 8.92, 1.91], [9.07, 1.3, 6.32], [8.49, 3.95, 6.34], [8.96, 3.23, 8.87], [3.17, 2.91, 0.91], [3.23, 10.19, 0.73], [2.36, 0.91, 2.85]], "Si": [[6.53, 2.96, 2.37], [9.71, 9.22, 2.46], [5.68, 2.04, 4.58], [1.19, 9.43, 7.04], [9.09, 6.84, 4.65], [2.38, 1.44, 1.2], [1.7, 7.27, 0.51], [8.52, 4.0, 4.61], [1.24, 1.13, 4.17], [9.27, 10.1, 7.29], [3.48, 3.42, 9.53], [7.61, 3.17, 9.94], [9.79, 2.02, 1.48], [8.54, 1.16, 4.59], [4.39, 8.81, 0.5], [8.85, 6.05, 7.59], [3.49, 3.77, 2.39], [10.15, 4.26, 9.56], [4.69, 7.99, 3.27], [3.22, 9.2, 5.11], [6.55, 10.02, 2.23], [3.09, 1.71, 6.57], [4.75, 5.37, 7.71], [5.35, 1.89, 7.88], [7.16, 5.91, 2.44], [2.39, 9.56, 2.24], [4.32, 5.83, 1.5], [7.08, 4.5, 7.19], [1.2, 7.43, 2.97], [4.91, 4.95, 4.52], [3.18, 0.26, 9.19], [1.54, 6.54, 8.61], [9.38, 2.76, 7.22]]}}, "density": {"method": "It's an input.", "g_per_cm3": 2.68}, "pressure": {"method": "The static pressure at that density, in r²SCAN+rVV10 by our DFT code.", "known_error": "It was within 1.5 GPa of VASP's in 19 films. It depends on the quench, and isn't a prediction of a deposited film's stress.", "gpa": -1.2}, "thermal_conductivity": {"method": "Calculated by the harmonic theory of Allen and Feldman, in r²SCAN+rVV10 without spin, by our plane-wave PAW DFT code. That relaxed the cell's atoms again at its volume, to 0.003 eV/Å, and found its force constants by perturbation theory, at 500 eV and the k-point (¼, ¼, ¼). They were interpolated to 4×4×4 wavevectors. The long-ranged forces of the Born charges are left out in this cell, where the filled and empty levels at that k-point, which may be a defect's, lie within 0.5 eV, and the levels there are smeared by 0.05 eV. A mode's diffusivity sums its couplings to the others by the heat flux, and we gave that sum's delta function a Gaussian's standard deviation of 1.9 meV, which is four spacings of the lower half of the modes. The modes have Bose–Einstein statistics, and the structure is frozen at every temperature. Anharmonicity, the long free paths of sound waves, any electrons' heat and a film's interfaces are left out.", "known_error": "It failed its check, and can read far too low. For 17 films of silicon nitride, silicon and carbon at room temperature, it gave a median 0.7 of the measured value, and 0.4 to 1.0 for eight in ten. It told them apart no better than one constant does. Hydrogenated silicon came out at a third of the measured value, and a bulk diamond-like carbon at under a tenth. Three carbon films read 0.8 to 1.5 at room temperature, and 0.4 to 0.9 at 100 K.", "cautions": ["Some of these results are doubtful; see the notes after them."], "at_300_k_w_per_m_k": 1.2, "along_x_y_and_z_at_300_k_w_per_m_k": [1.17, 1.01, 1.41], "by_temperature_w_per_m_k": {"100 K": 0.457, "150 K": 0.739, "200 K": 0.947, "250 K": 1.09, "300 K": 1.2, "400 K": 1.33, "500 K": 1.4, "600 K": 1.44}, "notes_on_the_results": {"cautions": ["In this cell, halving or doubling the Gaussian changes the value at 100 K by 18%."]}}, "run_times": ["r²SCAN+rVV10 relaxation, perturbation theory and Allen–Feldman sums in our DFT code (100 atoms): 459 s on 16 vCPUs (AMD EPYC)."]}